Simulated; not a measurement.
{"film": "amorphous In–Zn oxide (In:Zn = 1:2)", "defect": "a proton", "series": "Protons in whole cells of amorphous In–Ga–Zn oxides, from film to film", "method": "Plane-wave PAW DFT in our DFT code, at the one k-point (¼, ¼, ¼) and at the film's own fixed lattice. r²SCAN found the structures, with the middle of a smooth cutoff at 330 eV in the searches and then at 540 eV. HSE06, DD-PBE0 and HISS are single points at those structures, at 510 eV. DD-PBE0 has 1/ε∞ = 0.249 of exact exchange, by the film's calculated ε∞, and HISS is a double range-separated hybrid. An even number of electrons was relaxed without spin, and then tested for a lower magnetic state in r²SCAN, but not in the hybrids. \"HSE06, relaxed\" has each structure converged again in HSE06. The search alone was at the k-point (½, ½, ½). A site is named by the metals about its O in the perfect film. The proton was relaxed from three starts on every O, and from more on the lower ones, with no anneal of the film. The hydride was relaxed in holes throughout the cell, and again about the lowest. A minimum or a hop wasn't kept if its atoms that move over 0.5 Å are 20 or more, and form a chain across the cell, and so join their own images. A glass can relax for good when it's disturbed. So at low or limiting minima the defect was undone and the film relaxed, and any gain of over 0.05 eV was added back there, and at each minimum that is nearer to that film than to the first. That test can miss a gain, so a low site may still owe some of its depth to one. It can also find a gain that a form hadn't taken, which puts that form too high. At −1, H was also searched throughout the cell as a hydroxyl beside two electrons that metals trap, mostly by drawing two metals together as the O between them made way. That search was at (¼, ¼, ¼), and passed over any form whose undoing left the glass itself lower. Each such form has its own correction for images. It had no hops, so how fast it arises is unknown. The table's energies are r²SCAN single points at 540 eV on the search's structures. An O's lowest minimum may also be one that the search for hops came upon, and the low sites were searched hardest. The cell's lowest were relaxed again at 540 eV. A linear fit of ours, of the hybrids' energies to interatomic distances, then picked any further minima of charge +1 that a hybrid might put under the lowest, and up to three of those were converged too. One was passed over if it lay in another relaxed film, or if its own or a neighbour's undoing showed a gain in r²SCAN, or by that fit one of over half its depth in a hybrid. No value is the fit's. A formation energy has the Fermi level at the same method's conduction edge, with the atoms at rest, counts O from ½O₂ and H from ½H₂, and has Kumagai and Oba's correction for a charge's images, as the mean over the cell's converged structures at that charge. The level is the Fermi level at which the lowest forms that were found at the two charges tie, wherever they lie in the cell. It's counted from that edge, so one in the gap is negative. Lengths, charges and harmonic wavenumbers are r²SCAN's. In, Ga and Zn count as bonded to O within 2.65, 2.35 and 2.5 Å, and to H within 2.45, 2.2 and 2.25. A bond to O is broken or made if it passes that by 0.15 Å on both sides.", "film's_making": "The film is modelled by 7 cubic, periodic and stoichiometric cells of 156 atoms, with no surface and no hydrogen of their own. A learned potential cooled each from a melt, at 10 K/ps from 1,900 to 700 K, at no pressure. 1 more of this film's cells was dropped for beginning to crystallise. r²SCAN relaxed the cells to zero pressure, though a cube keeps a shear stress of about 1 GPa, and aged them: it put a vacancy (neutral, and +2) or a proton at each O, or a hydride beside each metal atom, relaxed, undid that and relaxed again, and kept any form that was over 0.04 eV lower with no O–O or metal–metal bond. A wider search can still find lower ones. A sputtered or ALD film isn't made so, and its structure may differ.", "known_errors": "In six cells of different compositions, r²SCAN's search for the proton went on with more starts at every O and about 70% more hops, which lowered the lowest site in one, by 0.06 eV. An anneal by a learned potential, of 32 ps at up to 900 K, then led to a deeper site in two, by 0.12 and 0.18 eV (9 and 15% of the long-range barrier), or in all six, by up to 0.5, if changes that span the cell count. None of those cells was of lowered density. Some of a site's depth in a hybrid may be a gain of the film's that r²SCAN lacks. The remaining tests were of defects at single sites in such films. Forms in five compositions were relaxed again in cells eight times as large, in r²SCAN at the lower cutoff and with no new search. Some bare vacancies then gave their electrons to the band, and fell by 0.4 to 1.5 eV (30% of r²SCAN's gap or more), so the small cell can hold forms that a film wouldn't. They were all three neutral ones whose filled level lay within 0.3 eV of the conduction edge, three of 13 from there to 0.7, and seven of nine at +1 within 0.6, but none of 13 deeper forms. With electrons kept at the defect, 39 levels moved by 0.05 eV (root mean square; 4% of that gap), and 81 formation energies by 0.06, but 20 others, in which more than five atoms move over 0.5 Å, by 0.18 (15%). At the same structures, 16 r²SCAN levels differed in VASP by 0.04 eV, and 40 formation energies by 0.07 (root mean squares; 3 and 5% of the gap). From each method's conduction edge, 29 levels lay on average 0.57 eV higher in r²SCAN than in the RPA with G₀W₀'s edge, and 0.40 higher in HSE06 (19 and 14% of G₀W₀'s gap). DD-PBE0's and HISS's differed from the RPA's by 2 and 5% of it (root mean squares), though their gaps are 17% wider. Those tests were made before the hydroxyl was searched at −1. With about twice the starts its energy stayed within 0.05 eV at 17 of 24 sites, fell at six, by up to 0.3 eV (about 25% of r²SCAN's gap), and rose at one, by 0.4. A site then also starts from the whole cell's other minima, which lowered about one in eight, by a median of 0.3 eV and up to 1.2. Others may be missed by as much. In cells eight times as large, 20 forms with two electrons trapped beside one H were relaxed again too. Five of the nine whose filled level lay over r²SCAN's conduction edge or within 0.3 eV of it gave them to the band, but none of 11 deeper ones. With their electrons kept, their levels moved by 0.05 eV (root mean square; 3% of r²SCAN's gap). With the hydroxyl, 13 r²SCAN levels differed in VASP by 0.02 eV (2% of the gap), and 11 lay on average 0.57 eV over the RPA's, HSE06's 0.36 over, DD-PBE0's 0.04 under and HISS's 0.06 over (19, 12, 1 and 2% of G₀W₀'s gap). The correction for images puts its whole charge at the H, which by a model of two point charges lowers its level by about 0.02 eV.", "lab_check": "We found no measured thermodynamic level or formation energy of this defect in an amorphous film, so those and their trends with composition are unchecked. r²SCAN and HSE06 make H a shallow donor in crystalline ZnO, In₂O₃ and β-Ga₂O₃, as H or muonium is observed to be, while DD-PBE0 and HISS put its (+1/−1) level 0.3 eV under β-Ga₂O₃'s conduction edge. In dense amorphous InGaZnO₄ each method makes the lowest H⁺ stabler than the lowest H⁻ up to the conduction edge, in all eight cells, and in HSE06 no neutral atom was stable at any of 58 sites, as measured carriers and muons imply. A hydroxyl beside two trapped electrons, which was searched after that check, is stabler than the cell's lowest H⁺ at the edge in one of them in DD-PBE0 and HISS, and in none in r²SCAN or HSE06. With no bar set, H⁻'s filled level there (at the 50 or so sites where it stood out from the valence band) was on average 27% shallower in HSE06 than a measured state that grows with H but may be OH's, and 3 to 6% deeper in HISS and DD-PBE0. Five of hydrogen's harmonic wavenumbers in crystalline ZnO and In₂O₃ were 5.3% from measured ones in r²SCAN (root mean square, with the stretches' anharmonicity taken out), which just misses our bar of 5%. HSE06's gap of amorphous InGaZnO₄ is 21% under measured ones, and DD-PBE0's and HISS's are 8 to 9% over.", "cell": {"name": "cell 7", "atoms": "In24 Zn48 O84", "side_Å": 12.44, "film's_density_g/cm³": 6.17, "defects_per_cm³": "5e+20"}, "table_in_r²SCAN": {"columns": "the O and its metals; and at its lowest minimum, H's distances to that O and to the next in Å, the furthest move of an atom of the film in Å, and the energy. Energies are in eV, over the table's lowest.", "rows": ["72 InZn3 0.982 2.00 1.6 0.33", "73 InZn3 1.015 1.53 0.8 0.32", "74 In2Zn2 0.969 2.49 0.9 0.93", "75 InZn3 0.993 1.76 0.6 0.71", "76 In2Zn2 1.024 1.56 0.7 0.74", "77 In2Zn 1.011 1.70 1.4 0.51", "78 In2Zn2 1.056 1.45 0.5 1.11", "79 InZn3 0.968 2.45 1.6 0.18", "80 InZn3 1.023 1.51 0.9 1.28", "81 InZn3 0.976 2.20 1.2 0.32", "82 In2Zn 0.971 2.66 1.5 0.51", "83 In2Zn2 1.015 1.68 0.6 1.19", "84 In3Zn 0.995 1.74 1.0 1.01", "85 InZn3 0.974 2.29 1.7 0.56", "86 InZn3 1.003 1.69 1.1 0.29", "87 In2Zn2 1.021 1.60 1.4 0.06", "88 In2Zn2 1.018 1.60 1.4 0.01", "89 InZn3 0.995 1.70 1.2 0.07", "90 In2Zn2 0.990 1.60 0.4 0.41", "92 In3Zn 0.975 2.09 0.8 0.67", "93 InZn3 0.994 1.75 0.9 0.65", "95 InZn3 0.984 1.94 0.9 1.02", "96 InZn3 0.995 1.70 0.8 1.07", "97 In2Zn 0.981 1.77 1.3 0.60", "98 In2Zn3 0.965 2.57 1.7 0.78", "99 InZn3 0.986 1.77 1.1 0.59", "100 In3Zn 0.986 1.80 0.9 0.74", "101 InZn3 0.968 2.33 0.8 1.12", "102 InZn3 0.979 1.96 0.9 0.34", "103 In3Zn2 0.979 2.00 0.4 0.85", "104 In2Zn2 0.990 1.79 0.6 1.71", "105 In2Zn2 0.996 1.95 1.2 0.85", "106 In2Zn2 0.976 2.32 1.1 0.54", "107 Zn4 0.978 2.08 1.4 0.41", "108 Zn4 0.971 2.60 1.6 0.38", "109 InZn3 1.046 1.49 0.8 1.20", "110 In2Zn2 1.012 1.58 0.9 0.57", "111 In3Zn2 0.977 1.87 0.4 0.74", "112 InZn3 0.985 2.00 1.6 0.67", "113 InZn3 0.992 1.71 0.5 1.21", "114 InZn4 1.001 1.66 1.4 0.35", "115 In2Zn2 0.985 1.93 0.6 0.83", "116 In2Zn2 1.000 1.67 1.0 0.85", "117 InZn3 1.010 1.55 0.4 0.50", "118 In2Zn 0.973 2.19 0.2 0.68", "120 InZn3 1.010 1.61 1.1 0.45", "121 In2Zn2 1.000 1.64 1.0 0.67", "122 Zn4 1.011 1.59 0.9 0.38", "123 In2Zn2 0.983 1.80 0.3 0.89", "124 In2Zn2 0.978 2.10 0.9 1.11", "125 In2Zn2 1.076 1.36 0.8 0.59", "126 In2Zn2 0.978 1.89 1.0 0.48", "127 InZn3 0.983 2.01 0.3 1.10", "128 InZn3 0.980 1.92 0.9 0.71", "129 InZn3 0.973 2.31 0.7 0.96", "130 In3Zn 0.967 2.44 1.4 0.61", "131 InZn2 0.969 2.44 0.5 0.21", "132 In2Zn3 0.971 2.22 0.5 1.14", "133 In2Zn3 0.999 1.60 0.7 1.04", "135 In3Zn2 0.999 1.65 0.8 1.33", "136 InZn3 0.995 1.82 1.3 1.24", "137 InZn3 1.000 1.68 0.9 0.78", "138 In3Zn 0.972 2.43 0.5 0.81", "139 Zn4 0.968 2.63 0.8 1.11", "140 In2Zn2 0.980 1.83 1.0 0.45", "141 Zn4 0.986 1.90 1.8 0.58", "142 In2Zn2 0.988 1.73 1.2 0.65", "143 In2Zn 1.009 1.63 0.4 0.31", "144 InZn3 0.985 1.95 1.4 0.34", "145 In2Zn2 0.996 1.80 0.7 0.66", "146 In2Zn2 0.983 1.90 0.9 0.79", "147 In2Zn2 0.964 2.22 0.9 0.77", "148 In4 0.989 1.87 1.6 0.30", "149 In2Zn 0.974 2.04 0.5 0.70", "150 Zn4 0.970 2.64 1.2 0.00", "151 In2Zn2 0.989 1.87 0.9 0.65", "152 In2Zn2 0.979 1.90 1.2 0.62", "153 InZn3 1.045 1.44 0.5 0.61", "154 In2Zn2 0.971 2.16 0.6 0.32", "155 InZn3 0.999 1.67 0.8 1.05"], "mean_eV": 0.7, "standard_deviation_eV": 0.35, "mean_by_metals_eV": {"In2Zn": "0.55 at 6 sites", "Zn4": "0.57 at 7 sites", "InZn3": "0.70 at 28 sites", "In2Zn2": "0.73 at 27 sites", "In3Zn": "0.85 at 6 sites", "In3Zn2": "0.97 at 3 sites", "In2Zn3": "0.98 at 3 sites"}}, "O_on_which_no_minimum_was_kept": {"In3Zn": 1}, "cell's_gap_eV": {"r²SCAN": 0.93, "HSE06": 2.03, "DD-PBE0": 2.71, "HISS": 2.93, "HSE06, relaxed": 2.07}, "lowest_at_charge_+1": [{"site": "O 150 (Zn4)", "its_metals_in_the_perfect_film_(and_how_many_O_each_has)": "Zn at 1.95 Å (4 O), Zn at 1.95 Å (4 O), Zn at 2.00 Å (4 O), Zn at 2.12 Å (5 O)", "hydrogen_is": "a hydroxyl", "hydrogen": [{"nearest_O_Å": 0.969, "next_O_Å": 2.63, "between_those_O_Å": 3.41, "nearest_O's_metals": "Zn at 1.97 Å (4 O), Zn at 2.02 Å (4 O), Zn at 2.19 Å (5 O)", "Bader_charge_e": 0.57}], "H's_wavenumbers_cm⁻¹": [3695, 979, 601], "film's_change": {"furthest_move": "Zn by 1.21 Å", "move_over_0.5_Å": "2 Zn and 2 O", "bonds_broken": "4 Zn–O", "bonds_made": "3 Zn–O"}, "formation_energy_eV": {"r²SCAN": -1.4}, "notes": ["Here or in a minimum beside it the film itself has relaxed for good, for which 0.22 eV, from the search, was added to every method's energy."]}, {"site": "O 88 (In2Zn2)", "its_metals_in_the_perfect_film_(and_how_many_O_each_has)": "Zn at 1.92 Å (4 O), Zn at 1.96 Å (4 O), In at 2.05 Å (5 O), In at 2.40 Å (6 O)", "hydrogen_is": "a hydroxyl", "hydrogen": [{"nearest_O_Å": 1.016, "next_O_Å": 1.61, "between_those_O_Å": 2.62, "nearest_O's_metals": "Zn at 1.88 Å (4 O), In at 2.13 Å (5 O)", "Bader_charge_e": 0.62}], "H's_wavenumbers_cm⁻¹": [2718, 1239, 1074], "film's_change": {"furthest_move": "Zn by 1.39 Å", "move_over_0.5_Å": "6 Zn and 5 O", "bonds_broken": "2 In–O and 13 Zn–O", "bonds_made": "1 In–O and 9 Zn–O"}, "atoms_within_3.5_Å_xyz": "H 0.00 0.00 0.00; O -0.28 -0.17 0.96; O 0.30 0.07 -1.58; Zn -1.18 -1.81 0.70; O 2.44 -0.78 0.40; O -0.39 2.67 0.35; In 1.29 -0.64 2.33; Zn 1.38 2.32 0.74; O -2.08 -1.58 -1.16; In 2.43 0.15 -1.52; Zn -0.21 1.76 -2.40; In -0.07 -2.14 -2.10; O 0.09 -3.08 -0.15; In -2.83 0.44 -1.50; In -1.71 2.09 1.83; Zn 1.96 -2.71 0.20; O -3.14 1.12 0.49; O -0.39 1.24 3.20", "formation_energy_eV": {"r²SCAN": -1.39}, "notes": ["Here or in a minimum beside it the film itself has relaxed for good, for which 0.14 eV, from the search, was added to every method's energy."]}, {"site": "O 150 (Zn4)", "its_metals_in_the_perfect_film_(and_how_many_O_each_has)": "Zn at 1.95 Å (4 O), Zn at 1.95 Å (4 O), Zn at 2.00 Å (4 O), Zn at 2.12 Å (5 O)", "hydrogen_is": "a hydroxyl", "hydrogen": [{"nearest_O_Å": 0.969, "next_O_Å": 2.66, "between_those_O_Å": 3.46, "nearest_O's_metals": "Zn at 1.97 Å (4 O), Zn at 2.03 Å (4 O), Zn at 2.17 Å (5 O)", "Bader_charge_e": 0.57}], "H's_wavenumbers_cm⁻¹": [3693, 969, 607], "film's_change": {"furthest_move": "Zn by 1.20 Å", "move_over_0.5_Å": "2 Zn and 1 O", "bonds_broken": "2 Zn–O", "bonds_made": "2 Zn–O"}, "formation_energy_eV": {"r²SCAN": -1.37}, "notes": ["Here or in a minimum beside it the film itself has relaxed for good, for which 0.22 eV, from the search, was added to every method's energy."]}], "lowest_H⁻_at_charge_−1,_from_153_starts": [{"hydrogen_is": "H on metal", "hydrogen": [{"nearest_O_Å": 2.505, "its_metals": "Zn at 1.63 Å (4 O), Zn at 1.71 Å (3 O)", "Bader_charge_e": -0.41}], "H's_wavenumbers_cm⁻¹": [1501, 1133, 706], "film's_change": {"furthest_move": "O by 0.99 Å", "move_over_0.5_Å": "2 O and 1 Zn", "bonds_broken": "1 Zn–O", "bonds_made": "1 In–O and 1 Zn–O"}, "atoms_within_3.5_Å_xyz": "H 0.00 0.00 0.00; Zn 1.26 -0.23 -1.01; Zn 0.05 -1.33 1.08; O 0.10 0.08 2.50; O -0.19 -1.42 -2.11; In 1.42 1.54 1.82; O 0.57 2.71 0.33; Zn -2.71 0.27 -0.72; O 2.83 0.09 0.85; O 1.37 -2.69 0.61; O -2.85 0.15 1.27; O 2.42 1.26 -1.53; O -1.98 1.18 -2.25; O -1.39 -2.52 1.51; Zn -0.60 0.02 -3.23; O 2.61 -1.64 -1.46", "formation_energy_eV": {"r²SCAN": 0.93, "HSE06": 0.81, "DD-PBE0": 0.5, "HISS": 0.34, "HSE06, relaxed": 0.79}}, {"hydrogen_is": "H on metal", "hydrogen": [{"nearest_O_Å": 2.34, "its_metals": "In at 1.74 Å (4 O), Zn at 1.90 Å (5 O)", "Bader_charge_e": -0.4}], "H's_wavenumbers_cm⁻¹": [1746, 817, 521], "film's_change": {"furthest_move": "Zn by 1.03 Å", "move_over_0.5_Å": "1 Zn and 5 O", "bonds_broken": "2 In–O and 2 Zn–O", "bonds_made": "1 In–O and 3 Zn–O"}, "atoms_within_3.5_Å_xyz": "H 0.00 0.00 0.00; In 0.92 -1.47 -0.16; Zn -1.81 0.45 -0.39; O -0.62 2.23 -0.34; Zn -0.21 0.59 2.31; O 1.61 0.95 1.65; O -2.04 -1.61 -0.17; Zn 0.14 0.33 -2.76; O -1.97 1.21 1.62; O 1.23 -1.13 -2.30; O -1.71 0.23 -2.41; In 1.31 2.67 0.32; O 0.92 -2.29 1.81; O -1.24 -0.97 2.91; O 3.12 -1.41 -0.25; O 2.88 1.80 -0.74; Zn -2.04 -2.24 1.72", "formation_energy_eV": {"r²SCAN": 1.12, "HSE06": 0.9, "DD-PBE0": 0.6, "HISS": 0.48, "HSE06, relaxed": 0.87}}], "level_(+1/−1)_with_H⁻_alone_at_−1,_from_the_conduction_edge_eV": {"r²SCAN": 1.17, "HSE06": 1.03, "DD-PBE0": 0.73, "HISS": 0.64, "HSE06, relaxed": 1.0}, "methods_agree_on_its_sign": true, "lowest_hydroxyls_beside_two_trapped_electrons_at_charge_−1,_from_405_starts": [{"hydrogen_is": "a hydroxyl", "hydrogen": [{"nearest_O_Å": 0.992, "next_O_Å": 1.79, "between_those_O_Å": 2.76, "nearest_O's_metals": "Zn at 2.03 Å (5 O), Zn at 2.05 Å (4 O), In at 2.25 Å (5 O)", "Bader_charge_e": 0.62}], "trapped_electrons": {"of_the_highest_filled_level": "In with 5 O has 15% (and gains 0.51 e), In with 5 O has 14% (and gains 0.45 e)", "closest_of_those_metals": "In–In at 2.89 Å, against 3.33 in the perfect film"}, "H's_wavenumbers_cm⁻¹": [3197, 1064, 926], "film's_change": {"furthest_move": "O by 1.52 Å", "move_over_0.5_Å": "5 O, 2 Zn and 1 In", "bonds_broken": "3 In–O and 4 Zn–O", "bonds_made": "1 In–O and 4 Zn–O"}, "formation_energy_eV": {"r²SCAN": 0.3, "HSE06": 0.08, "DD-PBE0": -0.22, "HISS": -0.14, "HSE06, relaxed": 0.04}, "notes": ["Here, in r²SCAN, the highest filled level lies over the conduction edge or within 0.3 eV of it, so in a larger cell the band may take its electrons.", "The film doesn't go back once this form is undone, but in r²SCAN stays 0.16 eV over where it began, which could hide a gain of its own."]}, {"hydrogen_is": "a hydroxyl", "hydrogen": [{"nearest_O_Å": 1.032, "next_O_Å": 1.51, "between_those_O_Å": 2.53, "nearest_O's_metals": "Zn at 1.97 Å (4 O), Zn at 2.00 Å (4 O), Zn at 2.01 Å (4 O)", "Bader_charge_e": 0.62}], "trapped_electrons": {"of_the_highest_filled_level": "In with 3 O has 25% (and gains 0.89 e), Zn with 3 O has 11% (and gains 0.18 e)", "closest_of_those_metals": "In–Zn at 2.77 Å, against 3.21 in the perfect film"}, "H's_wavenumbers_cm⁻¹": [2429, 1304, 1164], "film's_change": {"furthest_move": "O by 1.74 Å", "move_over_0.5_Å": "7 O and 2 Zn", "bonds_broken": "4 In–O and 4 Zn–O", "bonds_made": "2 In–O and 5 Zn–O"}, "atoms_within_3.5_Å_xyz": "H 0.00 0.00 0.00; O 0.90 0.43 0.28; O -1.34 -0.66 -0.18; Zn 1.37 -1.29 1.20; Zn 0.23 2.23 0.81; Zn -1.01 -0.40 -2.13; Zn -2.16 0.66 1.00; Zn 2.05 0.57 -1.32; O 0.99 -0.60 -2.42; O 0.74 -2.81 0.15; O -1.64 2.49 0.46; In -1.45 -2.62 0.54; O -1.32 1.55 -2.37; Zn 1.32 -2.41 -1.75; O 0.94 -0.94 3.08", "formation_energy_eV": {"r²SCAN": 0.61, "HSE06": 0.34, "DD-PBE0": 0.04, "HISS": 0.16, "HSE06, relaxed": 0.32}, "notes": ["Here, in r²SCAN, the highest filled level lies over the conduction edge or within 0.3 eV of it, so in a larger cell the band may take its electrons.", "The film doesn't go back once this form is undone, but in r²SCAN stays 1.08 eV over where it began, which could hide a gain of its own."]}], "that_level_with_the_lower_of_H⁻_and_a_hydroxyl_beside_two_trapped_electrons_eV": {"r²SCAN": 0.85, "HSE06": 0.66, "DD-PBE0": 0.37, "HISS": 0.4, "HSE06, relaxed": 0.63}, "methods_agree_on_that_one's_sign": true, "note_on_it": "In r²SCAN it rests on a shallow trap, whose electrons the band may take in a larger cell.", "notes": ["The defect was undone at 79 minima of charge +1, and gains of up to 0.39 eV were added back at 33 of all 445."], "run_times": ["rough r²SCAN relaxations of a search, in our DFT code, 43 runs (157 atoms): 177 to 642 s each on 8 vCPUs (AMD EPYC, Intel Xeon).", "rough r²SCAN relaxations of a search, in our DFT code, 27 runs (156 to 157 atoms): 7 to 48 s each on one H200.", "r²SCAN single points at the search's sites, with the search for lower states, in our DFT code, 4 runs (157 atoms): 48 to 70 s each on one H200.", "r²SCAN single points at the search's sites, with the search for lower states, in our DFT code (157 atoms): 9 s on one H100.", "r²SCAN relaxation and single point, in our DFT code, 9 runs (156 to 157 atoms): 11 to 24 s each on one H200.", "single points in HSE06, DD-PBE0, HISS, with the search for lower states, in our DFT code, 19 runs (156 to 157 atoms): 33 to 47 s each on one H200.", "HSE06 relaxation and single point, in our DFT code, 9 runs (156 to 157 atoms): 18 to 26 s each on one H200.", "single points in r²SCAN, HSE06, DD-PBE0, HISS, with the search for lower states, in our DFT code (156 atoms): 95 s on one H200.", "single points in HSE06, with the search for lower states, in our DFT code (156 atoms): 31 s on one H200.", "the whole cell's rough r²SCAN force constants, by finite differences, in our DFT code, 16 runs (157 atoms): 92 to 171 s each on one H200.", "r²SCAN saddle search and single point, in our DFT code, 10 runs (157 atoms): 12 to 20 s each on one H200.", "HSE06 saddle search and single point, in our DFT code, 10 runs (157 atoms): 21 to 30 s each on one H200.", "the molecule H₂ in each method, in our DFT code (2 atoms): 80 s on one H200.", "r²SCAN saddle search and single point, in our DFT code, 7 runs (157 atoms): 159 to 464 s each on 8 vCPUs (AMD EPYC, Intel Xeon).", "single points in HSE06, DD-PBE0, HISS, with the search for lower states, in our DFT code, 7 runs (157 atoms): 41 to 72 s each on one H100.", "HSE06 saddle search and single point, in our DFT code, 7 runs (157 atoms): 22 to 42 s each on one H100.", "the whole cell's rough r²SCAN force constants, by finite differences, in our DFT code, 7 runs (157 atoms): 109 to 172 s each on one H100.", "r²SCAN force constants by finite differences, in our DFT code, 8 runs (157 atoms): 10 to 13 s each on one H200.", "rough r²SCAN relaxations of a search, in our DFT code, 107 runs (156 to 157 atoms): 97 to 2,414 s each on 4 vCPUs (AMD EPYC, Intel Xeon).", "r²SCAN relaxation and single point, in our DFT code, 4 runs (156 to 157 atoms): 141 to 341 s each on 8 vCPUs (AMD EPYC, Intel Xeon).", "single points in HSE06, DD-PBE0, HISS, with the search for lower states, in our DFT code, 2 runs (157 atoms): 586 to 1,229 s each on 16 vCPUs (AMD EPYC, Intel Xeon).", "HSE06 relaxation and single point, in our DFT code, 2 runs (157 atoms): 773 to 811 s each on 16 vCPUs (Intel Xeon).", "r²SCAN force constants by finite differences, in our DFT code, 2 runs (157 atoms): 262 to 313 s each on 8 vCPUs (AMD EPYC)."]}